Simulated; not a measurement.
{"material": "amorphous SiO₂/largely crystalline HfO₂ with an oxide layer of 50% Sn and 50% Zr", "family": "dipole layers between amorphous silica and largely crystalline hafnia", "design": {"dopant": "Zr", "codopant": "Sn", "share": 50}, "added_cations_1e14_per_cm2": {"Sn": 3.63, "Zr": 3.63}, "method": "Learned potentials made this structure. NEP89 quenched the two films, and PET-MAD relaxed them, and then, with every mass set to 25 u, melted the middle of the stack at 5000 K, held it at 3200 K for 4.5 ps, cooled it to 1400 K in 9 ps and then to 100 K, and relaxed it. r²SCAN at 500 eV (PAW, Γ point, dipole correction) then relaxed it for up to 12 steps, towards 0.12 eV/Å. Atoms tagged 0 stayed where the potentials put them, and those tagged 2 moved as one body. The undoped stacks' and crystalline oxides' values were calculated beforehand in the DFT code, with the same PAW files. A threshold shift is the vacuum step of a blank, which is the same stack with a layer of HfO₂, less this stack's.", "check_against_measurements": "This method missed its check: for six elements, differences between mean shifts were 0.32 V off, where 0.25 was allowed and predicting no change gives 0.44. That supports a large change's direction, and not its size. The other quantities are unchecked. No measured shift was compared for Sn. No measured shift was compared for Zr.", "limits": "There is no silicon channel, gate metal or fixed charge, and the layer was put at the interface by hand. The potentials have no explicit long-range electrostatics. PET-MAD's energies favour large dipoles more than r²SCAN's do, so it probably exaggerates differences between layers. The slab's free faces can set its gap. The melt's height is fixed by an assumed volume for each oxide, which the added thickness mostly repeats.", "note": "This is one small glass. Its step scatters from glass to glass by 0.6 to 1.2 V, depending on the layer, so only the mean of many is a prediction. A state's shares are as the DFT code divides it among the atoms, and another division would give other shares.", "zero_of_the_shifts": "The blank only adds HfO₂ to HfO₂, which should shift nothing, yet its vacuum step lies 0.26 ± 0.05 V from that of the stack with no layer, for an unknown cause. So the zero of these shifts is unsure by about that much, and those from the blank were mostly more negative than the measured ones. This layer's mean shift is negative from the blank and positive from the stack with no layer, so the calculation doesn't show which way it moves a threshold.", "threshold_shift_of_all_cells_V": {"mean": -0.092, "standard_error": 0.066, "cells": 121, "mean_from_the_stack_with_no_layer": 0.193}, "left_out_of_the_mean_because": "the gap was under 0.2 eV", "r2SCAN": {"vacuum_step_hafnia_less_silica_eV": -0.596, "slab_gap_eV": 0.01, "highest_filled_state_shares": {"Si": 0.02, "O": 0.59, "Hf": 0.01, "Sn": 0.38, "Zr": 0.0}, "lowest_empty_state_shares": {"Si": 0.0, "O": 0.92, "Hf": 0.04, "Sn": 0.04, "Zr": 0.0}, "threshold_shift_V": -0.945, "largest_force_left_eV_per_angstrom": 0.134, "dopants": {"Sn": {"effective_coordination_number": 4.39, "oxygen_bond_angstrom": 2.035, "share_of_its_oxygens_on_Si": 0.47, "share_of_its_oxygens_on_Hf": 0.41}, "Zr": {"effective_coordination_number": 5.72, "oxygen_bond_angstrom": 2.113, "share_of_its_oxygens_on_Si": 0.21, "share_of_its_oxygens_on_Hf": 0.88}}, "Si_O_Si_bridges": 42, "oxygens_on_one_Si": 12, "O_O_bonds": 0}, "structure_from_the_learned_potentials": {"cell_angstrom": [10.5, 10.5, 30.0], "elements": "Si O Si O O O O Si Si Si O Si Si O O O O O Si O O O Si Si O O Si O O Si Si O Si O O O O O Si O O Si O O O O O Si Si O O O O Si Si O O O O O O Si Si O O O O Si O Si O O O Hf Hf O Hf Hf O Hf Hf O O O O O O O O O Hf Hf Hf O O O O O O O Hf Hf Hf Hf O O O O Hf O O O Hf O O Hf O O O O O Hf O O O O O Hf O O O O Hf O Hf Hf Hf Hf O O O O O Hf O O O O O Sn O Sn Sn Zr O O O O Zr O Zr O O Sn O O O Zr", "tags": "111110010000110110011101010101100001001110000101001011000001110010111011222111211211211111222111121211121212111112122212112122121112111112111221111111111111111111111111", "positions_angstrom": [[4.413, 8.311, 11.197], [7.504, 7.334, 13.632], [2.454, 6.337, 12.162], [7.677, 4.374, 12.781], [1.693, 3.646, 15.049], [4.228, 0.771, 6.338], [3.615, 0.023, 8.692], [10.341, 7.459, 11.598], [8.544, 1.323, 6.454], [1.654, 8.799, 6.958], [7.317, 7.693, 6.435], [6.32, 3.353, 6.49], [8.809, 6.076, 9.604], [8.809, 4.602, 10.338], [10.498, 6.438, 8.879], [3.118, 7.79, 12.075], [8.956, 7.174, 10.791], [3.289, 8.769, 6.789], [4.272, 9.977, 7.307], [5.744, 8.03, 12.058], [0.69, 0.19, 12.815], [5.1, 5.054, 13.794], [1.027, 1.058, 6.169], [5.536, 3.141, 9.438], [3.034, 5.487, 8.355], [4.334, 2.238, 10.008], [7.544, 6.204, 7.077], [0.63, 8.744, 11.07], [8.376, 9.32, 8.318], [7.937, 3.584, 11.435], [7.324, 0.804, 11.832], [3.107, 3.1, 7.464], [0.102, 6.146, 7.299], [7.594, 2.522, 5.905], [7.888, 10.376, 6.038], [7.29, 0.348, 10.238], [9.104, 5.886, 6.77], [1.35, 9.315, 8.5], [1.934, 10.424, 13.924], [9.801, 0.226, 10.264], [0.92, 6.246, 11.557], [2.081, 4.222, 7.999], [1.308, 1.248, 7.775], [0.946, 4.78, 6.992], [2.177, 1.953, 5.391], [2.39, 5.739, 13.661], [8.712, 1.345, 8.098], [6.604, 8.669, 13.267], [7.343, 9.203, 7.038], [6.665, 4.953, 6.497], [7.568, 9.906, 12.712], [1.139, 9.95, 5.911], [4.386, 9.849, 10.871], [3.961, 5.746, 9.657], [8.544, 0.18, 9.222], [5.803, 9.532, 7.43], [6.145, 2.661, 7.968], [0.892, 7.412, 6.65], [7.179, 6.339, 8.656], [9.125, 8.406, 15.404], [1.428, 3.637, 9.348], [0.529, 10.333, 11.243], [2.012, 0.276, 8.886], [4.918, 3.121, 5.653], [3.184, 5.33, 11.077], [10.025, 1.533, 5.809], [1.773, 0.637, 10.465], [8.99, 7.306, 14.286], [5.151, 4.715, 9.404], [3.613, 2.255, 6.164], [4.404, 7.294, 9.88], [5.755, 8.981, 14.6], [2.064, 9.742, 22.76], [9.07, 8.07, 23.891], [0.331, 5.634, 22.282], [0.582, 6.144, 20.266], [9.082, 2.753, 21.688], [0.082, 5.71, 18.415], [9.08, 4.644, 22.788], [2.215, 10.165, 16.814], [5.686, 8.144, 20.225], [7.321, 6.825, 24.018], [5.942, 1.375, 12.411], [7.28, 1.158, 21.391], [5.568, 1.678, 23.465], [2.076, 1.773, 19.872], [7.367, 9.128, 20.303], [7.009, 6.286, 20.238], [2.22, 9.901, 18.862], [4.049, 2.957, 15.781], [3.811, 0.343, 23.297], [7.312, 0.342, 23.309], [5.568, 8.079, 23.884], [3.777, 8.988, 20.566], [3.828, 3.712, 21.273], [9.082, 5.716, 14.664], [0.528, 3.882, 17.46], [3.823, 9.265, 24.601], [9.284, 2.082, 19.709], [9.071, 1.674, 23.481], [0.446, 0.46, 19.605], [10.437, 4.407, 15.464], [3.817, 0.499, 19.597], [3.831, 5.637, 22.281], [3.77, 6.3, 20.298], [2.07, 1.678, 23.463], [7.243, 1.772, 17.675], [2.059, 7.172, 22.084], [7.251, 5.852, 18.316], [3.94, 1.18, 21.509], [7.215, 9.232, 17.251], [9.065, 7.058, 18.247], [2.077, 2.747, 21.687], [5.581, 4.651, 22.778], [0.747, 1.277, 17.568], [0.31, 0.34, 23.308], [5.561, 7.171, 22.078], [3.82, 6.823, 24.021], [5.691, 4.554, 18.314], [0.316, 9.26, 24.609], [2.061, 6.847, 18.301], [7.192, 0.4, 19.408], [7.31, 9.263, 24.609], [3.661, 6.104, 16.338], [2.08, 4.648, 22.779], [0.321, 6.82, 24.027], [7.341, 3.716, 21.24], [7.336, 5.635, 22.28], [0.335, 3.707, 21.295], [5.459, 1.989, 19.546], [6.765, 6.484, 16.268], [5.57, 9.743, 22.749], [5.453, 2.784, 17.39], [0.422, 9.099, 20.332], [3.895, 5.702, 18.355], [9.166, 8.811, 17.323], [5.587, 2.738, 21.622], [2.067, 8.074, 23.889], [5.442, 9.974, 19.002], [8.772, 4.5, 18.252], [0.261, 1.165, 21.518], [9.074, 7.167, 22.083], [9.064, 9.738, 22.763], [2.023, 7.98, 20.154], [3.302, 0.14, 13.15], [1.867, 0.923, 15.233], [3.219, 3.854, 18.177], [3.64, 1.189, 17.54], [6.574, 3.681, 15.932], [5.689, 8.248, 16.476], [8.453, 2.043, 11.884], [4.131, 1.164, 11.691], [3.505, 3.994, 14.144], [2.149, 7.311, 16.027], [9.17, 0.034, 18.412], [3.703, 8.773, 16.656], [3.15, 2.863, 12.488], [10.062, 7.681, 13.154], [6.861, 5.034, 14.589], [5.453, 7.246, 18.342], [9.21, 2.378, 17.681], [9.312, 2.877, 15.717], [0.513, 6.162, 16.367], [1.293, 3.526, 11.323], [0.76, 8.821, 17.028], [1.922, 8.974, 14.702], [6.747, 3.139, 10.47], [2.229, 2.692, 16.912]]}, "structure_after_r2SCAN": {"cell_angstrom": [10.5, 10.5, 30.0], "elements": "Si O Si O O O O Si Si Si O Si Si O O O O O Si O O O Si Si O O Si O O Si Si O Si O O O O O Si O O Si O O O O O Si Si O O O O Si Si O O O O O O Si Si O O O O Si O Si O O O Hf Hf O Hf Hf O Hf Hf O O O O O O O O O Hf Hf Hf O O O O O O O Hf Hf Hf Hf O O O O Hf O O O Hf O O Hf O O O O O Hf O O O O O Hf O O O O Hf O Hf Hf Hf Hf O O O O O Hf O O O O O Sn O Sn Sn Zr O O O O Zr O Zr O O Sn O O O Zr", "tags": "111110010000110110011101010101100001001110000101001011000001110010111011222111211211211111222111121211121212111112122212112122121112111112111221111111111111111111111111", "positions_angstrom": [[4.513, 8.409, 11.077], [7.569, 7.344, 13.475], [2.5, 6.517, 12.086], [7.802, 4.401, 12.662], [1.748, 3.666, 14.792], [4.228, 0.771, 6.338], [3.615, 0.023, 8.692], [10.361, 7.472, 11.55], [8.544, 1.323, 6.454], [1.654, 8.799, 6.958], [7.317, 7.693, 6.435], [6.32, 3.353, 6.49], [8.827, 6.081, 9.57], [8.854, 4.581, 10.227], [10.498, 6.438, 8.879], [3.16, 7.948, 11.898], [8.968, 7.161, 10.777], [3.289, 8.769, 6.789], [4.272, 9.977, 7.307], [5.793, 8.055, 11.979], [0.653, 0.25, 12.763], [5.173, 5.198, 13.543], [1.027, 1.058, 6.169], [5.554, 3.185, 9.415], [3.034, 5.487, 8.355], [4.31, 2.336, 10.002], [7.544, 6.204, 7.077], [0.632, 8.774, 11.046], [8.376, 9.32, 8.318], [8.017, 3.583, 11.328], [7.394, 0.836, 11.798], [3.107, 3.1, 7.464], [0.102, 6.146, 7.299], [7.594, 2.522, 5.905], [7.888, 10.376, 6.038], [7.284, 0.386, 10.212], [9.104, 5.886, 6.77], [1.35, 9.315, 8.5], [1.94, 10.461, 13.777], [9.798, 0.234, 10.24], [0.99, 6.295, 11.473], [2.081, 4.222, 7.999], [1.308, 1.248, 7.775], [0.946, 4.78, 6.992], [2.177, 1.953, 5.391], [2.454, 6.034, 13.631], [8.712, 1.345, 8.098], [6.685, 8.695, 13.163], [7.343, 9.203, 7.038], [6.665, 4.953, 6.497], [7.658, 9.924, 12.63], [1.139, 9.95, 5.911], [4.58, 9.954, 10.802], [4.021, 5.818, 9.591], [8.544, 0.18, 9.222], [5.803, 9.532, 7.43], [6.145, 2.661, 7.968], [0.892, 7.412, 6.65], [7.179, 6.339, 8.656], [9.083, 8.42, 15.299], [1.441, 3.612, 9.355], [0.525, 10.362, 11.201], [2.012, 0.276, 8.886], [4.918, 3.121, 5.653], [3.24, 5.43, 11.05], [10.025, 1.533, 5.809], [1.774, 0.662, 10.448], [9.015, 7.295, 14.202], [5.188, 4.764, 9.367], [3.613, 2.255, 6.164], [4.464, 7.364, 9.776], [5.868, 9.045, 14.505], [2.12, 9.671, 22.475], [9.126, 8.0, 23.605], [0.387, 5.563, 21.997], [0.653, 6.077, 19.98], [9.136, 2.664, 21.366], [0.138, 5.616, 18.13], [9.136, 4.574, 22.503], [2.295, 10.046, 16.583], [5.646, 8.009, 19.95], [7.377, 6.755, 23.733], [6.037, 1.425, 12.433], [7.375, 1.078, 21.087], [5.625, 1.607, 23.18], [2.134, 1.704, 19.594], [7.305, 9.052, 20.11], [7.068, 6.22, 19.955], [2.256, 9.796, 18.618], [4.105, 2.859, 15.553], [3.868, 0.272, 23.012], [7.369, 0.271, 23.024], [5.624, 8.008, 23.599], [3.795, 8.912, 20.334], [3.895, 3.654, 20.979], [9.075, 5.708, 14.577], [0.603, 3.795, 17.188], [3.879, 9.194, 24.315], [9.462, 2.126, 19.405], [9.127, 1.604, 23.196], [0.486, 0.413, 19.332], [10.453, 4.332, 15.222], [3.839, 0.418, 19.344], [3.887, 5.566, 21.996], [3.84, 6.232, 20.014], [2.126, 1.608, 23.178], [7.28, 1.7, 17.408], [2.116, 7.101, 21.799], [7.312, 5.765, 18.027], [3.985, 1.134, 21.236], [7.309, 9.228, 17.201], [9.128, 6.962, 18.017], [2.145, 2.694, 21.422], [5.637, 4.58, 22.492], [0.79, 1.169, 17.33], [0.366, 0.27, 23.022], [5.617, 7.1, 21.793], [3.877, 6.753, 23.736], [5.758, 4.471, 18.107], [0.372, 9.19, 24.324], [2.154, 6.711, 18.008], [7.144, 0.246, 19.02], [7.366, 9.192, 24.324], [3.602, 5.757, 15.988], [2.136, 4.578, 22.494], [0.377, 6.749, 23.742], [7.395, 3.645, 20.942], [7.392, 5.564, 21.995], [0.397, 3.645, 21.039], [5.515, 1.821, 19.268], [6.824, 6.502, 16.06], [5.626, 9.672, 22.463], [5.48, 2.728, 17.148], [0.407, 8.973, 19.942], [3.935, 5.558, 18.095], [9.309, 8.748, 17.2], [5.65, 2.658, 21.342], [2.123, 8.003, 23.604], [5.391, 9.799, 18.642], [8.83, 4.429, 17.888], [0.301, 1.085, 21.236], [9.13, 7.096, 21.797], [9.12, 9.667, 22.478], [2.052, 7.87, 19.843], [3.291, 0.195, 12.988], [1.913, 0.926, 15.092], [3.353, 3.685, 17.923], [3.672, 1.054, 17.286], [6.583, 3.707, 15.723], [5.786, 8.278, 16.35], [8.534, 2.062, 11.798], [4.257, 1.229, 11.664], [3.618, 4.303, 14.273], [2.194, 7.202, 15.696], [9.202, 0.007, 18.213], [3.744, 8.571, 16.387], [3.311, 3.018, 12.483], [10.148, 7.643, 13.124], [6.925, 5.06, 14.397], [5.454, 7.126, 18.068], [9.254, 2.288, 17.4], [9.379, 2.773, 15.44], [0.561, 6.103, 16.109], [1.757, 3.665, 11.293], [0.833, 8.69, 16.799], [1.965, 8.997, 14.514], [6.753, 3.154, 10.453], [2.258, 2.574, 16.655]]}, "run_times": ["melt and quench of 2 cells with the learned potential PET-MAD, 64 runs (168 atoms): 2,034 to 7,077 s each on 4 vCPUs (AMD EPYC, Intel Xeon).", "r²SCAN relaxation, 127 runs (168 atoms): 129 to 1,223 s each on 16 vCPUs (AMD EPYC, Intel Xeon).", "HSE06 single point, 4 runs (168 atoms): 592 to 696 s each on 16 vCPUs (AMD EPYC, Intel Xeon)."]}